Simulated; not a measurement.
{"formula": "ScGa7N8", "space_group": "Cm", "property": "point defect", "of": {"defect": "interstitial H"}, "method": {"name": "HSE06 supercell at one k-point, with the atoms relaxed from where r²SCAN left them after a search in PBEsol, and corrected for its size, with r²SCAN's changes of energy in a larger supercell of 128 atoms", "program": "VASP 6.6.1, with our DFT code for the band gap and the permittivities, and pydefect 0.10.1 for the correction", "known_error": "Hydrogen's levels were 0.09 eV from measured ones on average in eight semiconductors, though in wide gaps it came out deep where a shallow state is also seen; those tests had no larger supercell and no relaxation in the hybrid."}, "notes": ["Charges from +1 to −1 were calculated, in a supercell of 64 atoms whose images lie 10.0 Å apart. There, at one mean-value k-point, away from Γ, VASP relaxed 42 defect structures with PBEsol, and then, with r²SCAN, the best at each charge that the defect held. A relaxation stops, often at its first step in the second functional, once it is predicted to gain under 4 meV more in the first or 8 meV in the second, and that gain is counted. One that runs out of steps may have up to 50 meV left. The size correction (after Kumagai and Oba) uses a static permittivity of 10.1 to 11.2 by axis.", "Only its likeliest places were calculated, so a lower one may have been missed. Only the nearest neighbours are listed, so longer bonds may be left out.", "The remaining notes are on the crystal's structure and ground state.", "The gap in r²SCAN is typically 20 to 30% too narrow, by our tests."], "caution": "Some of these results are doubtful; see the notes after them.", "values": {"host_band_gap_eV": 3.38, "stable_charges": [1, -1], "transition_levels": [{"charges": "+1/-1", "above_valence_band_eV": 3.05, "below_conduction_band_eV": 0.33}]}, "structure": {"cell": {"a": 10.434, "b": 6.445, "c": 7.64, "beta": 133}, "sites": [["Sc", "2a", 0, 0, 0], ["Ga", "2a", 0.0884, 0, 0.6671], ["Ga", "2a", 0.504, 0, 0.0043], ["Ga", "2a", 0.5812, 0, 0.6645], ["Ga", "4b", 0.2518, 0.2526, 0.5012], ["Ga", "4b", 0.338, 0.248, 0.1709], ["N", "2a", 0.1984, 0, 0.9997], ["N", "2a", 0.2771, 0, 0.6679], ["N", "2a", 0.6937, 0, 0.0023], ["N", "2a", 0.7623, 0, 0.6538], ["N", "4b", 0.027, 0.2599, 0.1763], ["N", "4b", 0.4406, 0.2518, 0.5021]], "relaxed_in": "r²SCAN", "starting_structure": "an ordered model of a disordered alloy, made by putting other elements into a structure from the Materials Project or the Crystallography Open Database and relaxing it with the learned potential PET-OMat"}, "ground_state": {"method": "r²SCAN", "program": "our DFT code", "energy_above_hull_meV_per_atom": 71, "magnetic_order": "none"}, "notes_on_the_results": {"notes": ["VASP then relaxed the perfect cell and three of the defect's structures in HSE06, on the same lattice. The perfect cell's atoms moved by up to 0.01 Å, which gained 0.00 eV, and the defect's structures were given the same moves beforehand. The valence-band top is the perfect cell's highest level, moved by r²SCAN's step from its k-point to the true top, and the gap of 3.4 eV is HSE06's by our DFT code.", "With r²SCAN, VASP also relaxed the states that are stable or nearly so in a larger supercell, of 128 atoms whose images lie 12.3 Å apart, and corrected them likewise. That changed their energies by +0.02 eV at +1, 0.00 eV at 0 and +0.02 eV at −1. HSE06 wasn't run in that cell, and its energies at those charges are given the same changes.", "As the Fermi level rises through the gap, the defect's charge goes from +1 to −1. (+1/−1) lies 3.05 eV above the valence-band top and 0.33 eV below the conduction-band bottom. It takes more than one electron at once (negative U), and there the charge 0 lies 0.31 eV higher by a hydrogen-like estimate.", "Counting from the valence-band top, the study from r²SCAN's energies, in the same gap, has (+1/−1) at 2.96 eV.", "At a charge of +1, it has 1 N at 1.03 Å. At a charge of −1, it has 2 Ga at 1.87 Å and 1 Sc at 1.88 Å.", "The defect's own relaxation in HSE06 gained 0.01 eV at +1, 0.01 eV at 0 and 0.01 eV at −1.", "From H₂ gas at 1000 K and 1 bar, whatever else that would form, H⁺ costs −0.82 eV with the Fermi level at the valence-band top.", "HSE06 often makes so wide a gap too narrow, by a few tenths of an eV or, in the widest, by over 2 eV, so levels may lie further from one edge or both than is given, and one just inside the true gap may be missed."]}, "run_times": {"this_property": ["Our DFT code, r²SCAN single point (16 atoms, 45 k-points): 11 s on 4 vCPUs (Intel Xeon 6975P-C).", "Our DFT code, HSE06 single point with band energies (16 atoms, 45 k-points, bands at 5 k-points): 92 s on 16 vCPUs (AMD EPYC).", "Our DFT code, r²SCAN single point with band energies (16 atoms, 100 k-points, bands at 4 k-points): 21 s on 4 vCPUs (AMD EPYC).", "Our DFT code, r²SCAN DFPT Γ-point phonons, permittivity and Born charges with their ground state (16 atoms, 96 k-points, further k-points of its own for the field's response): 2.6 min on 4 vCPUs (AMD EPYC 9R45).", "pydefect, finite-size charge corrections, 44 runs: 1 to 3 s each on 4 vCPUs (AMD EPYC), summing to 89 s.", "Its runs, timed or not, include those on the perfect crystal, and the semilocal search for the defect's structures."]}}